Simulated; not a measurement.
{"formula": "CsCrI3", "space_group": "Pbcn", "property": "orbital make-up of the electronic states", "method": {"name": "r²SCAN+U+rVV10 (U = 1 eV on Cr), with Löwdin's projections of the states", "program": "our DFT code", "known_error": "In our tests on eleven compounds of Cr to Ni, VASP's U, which acts on other orbitals than our DFT code's, gave the d states 1 to 9 points more of the valence edge, in one made the lowest empty state another band's, and moved the d states' centre up by up to 0.4 eV and the anion's p down by up to 0.6 in the five where those were compared, while another choice of orbitals often changes a share by 10 to 60% of itself."}, "notes": ["Our DFT code projects the states on free atoms' orbitals, made orthogonal by Löwdin's method, and our own script averages over energy, so counts and shares are approximate.", "A shell's centre is the mean energy of the middle 80% of its filled states, over all its element's atoms, and its marks are the means around their 10% and 90% points. Its count includes its share of the bonds, so a formally empty shell has one too.", "Energies are from the valence-band top, and states are counted down to −17 eV. A shell may have gaps between its marks, so its centre is a mean and needn't be a level. Weight in a distant band can pull a mark far out, and the centre too.", "The U lowers the filled states of the shell that it acts on and raises the empty ones, so these figures depend on its size.", "The shares of the highest filled and the lowest empty state are means over any states that are degenerate with them. Those within 0.3 eV can differ, since a flatter band nearby can outweigh that state.", "The rest of the states lies in shells that aren't named, such as most elements' outer s, or in no orbital, as between the atoms. Most metals' empty p shells aren't projected on, so their neighbours' counts and shares take in part of that weight.", "The empty d shell of Cs isn't projected on, so the other atoms' shares take in part of that weight.", "These states are calculated without spin–orbit coupling, which would split Cs 5p and I 5p.", "The remaining notes are on the crystal's structure and ground state.", "In our tests on five chlorides and bromides, the gap in r²SCAN with a U was up to 1.5 eV too narrow.", "r²SCAN+U+rVV10 can choose the wrong magnetic order, or give one to a crystal that really has none."], "caution": "The crystal's structure or ground state is in some doubt; see the notes after the results.", "values": {"filled_shells": {"Cs 5p": {"electrons_per_atom": 6.0, "centre_eV": -8.49, "lower_mark_eV": -8.5, "upper_mark_eV": -8.4}, "Cr 3d": {"electrons_per_atom": 4.7, "centre_eV": -2.03, "lower_mark_eV": -3.6, "upper_mark_eV": -0.6}, "I 5p": {"electrons_per_atom": 5.5, "centre_eV": -2.51, "lower_mark_eV": -4.0, "upper_mark_eV": -1.2}}, "shares_within_0.3_eV_of_the_valence_band_top_percent": {"Cr 3d": 52, "I 5p": 44, "the rest": 4}, "shares_within_0.3_eV_of_the_conduction_band_bottom_percent": {"Cr 3d": 60, "I 5p": 34, "the rest": 5}, "shares_of_the_highest_filled_state_percent": {"Cr 3d": 49, "I 5p": 47, "the rest": 4}, "shares_of_the_lowest_empty_state_percent": {"Cr 3d": 62, "I 5p": 32, "the rest": 5}}, "structure": {"cell": {"a": 8.145, "b": 13.855, "c": 6.936}, "sites": [["Cs", "4c", 0, 0.3357, 0.25], ["Cr", "4a", 0, 0, 0], ["I", "4c", 0, 0.841, 0.25], ["I", "8d", 0.25, 0.0858, 0.2122]], "relaxed_in": "r²SCAN+U+rVV10 (U = 1 eV on Cr)", "starting_structure": "a calculated one from the Materials Project"}, "ground_state": {"method": "r²SCAN+U+rVV10", "program": "our DFT code", "energy_above_hull_meV_per_atom": 0, "magnetic_order": "antiferromagnetic"}, "notes_on_the_results": {"notes": ["The highest energy at which Cs 5p holds most of the states is −8.42 eV, and the next band begins 3.45 eV above that.", "The remaining notes are on the crystal's structure and ground state.", "The electrons with a U may settle in several states, and this is the lowest that a search found in this cell."]}, "run_times": {"this_property": ["Our DFT code, r²SCAN+U+rVV10 single point with density of states (20 atoms, 36 k-points, 224-point k-mesh for the density of states, spin-polarised): 5.0 min on 16 vCPUs (AMD EPYC)."]}}